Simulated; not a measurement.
{"series": "Scattering at the faces of Rh (fcc), with about half of a further layer, on the sites nearest to one point", "what_changes": "the face", "about": "These values are gathered from the members' own records, and the series may have further members that aren't given here. A pair of members is compared in the methods that have both. The methods disagree on it if two put it in opposite orders, each by more than any stated margin, and it's otherwise too close to tell if one is within that margin. Signs are counted likewise. A percentage is null where the mean size is within the margin. Agreement between methods doesn't show that they're right.", "quantities": [{"quantity": "drift_lost", "methods_and_checks": ["Plane-wave PAW DFT in the DFT code gave the probabilities with which the face reflects each Bloch state at the Fermi level of a half-infinite crystal into each other one. Boltzmann's equation then gave what that costs a current along the face, with the crystal's own band velocities and one mean free path for all states. Nothing is fitted. Structures were relaxed in r²SCAN (with rVV10 under a sheet), in cells about 1 nm wide, but for steps and ordered layers. A learned potential first relaxed any defects and roughness, and annealed or melted any cover that was laid at random, which may have ordered. All methods share those structures. Faces and their endings were chosen by their geometry, and not by their energies. drift_lost is 0 for a face that keeps every electron's velocity along it, and 1 for a diffuse one, and it passes 1 where electrons are turned back. One minus it is the specularity that gives a thick film the same resistivity under Fuchs' boundary condition on this crystal's own Fermi surface. That isn't the one that the free-electron formula would fit, nor the share that keeps its wavevector. The added resistivity times the thickness is for one such face on a film that is much thicker than the mean free path, and doesn't depend on that path. Both are means over the current's directions in the face, unless one is named. A point defect's cross-section is the rise in drift_lost over the flat bare face's, times the area for each defect. The atoms are frozen. Left out are roughness on scales beyond the cell, any conduction by surface states or by a covering layer itself, collisions while an electron lingers at the face, and a thin film's own quantised bands. This method missed its lab check. The main method differed from 14 measured rises in resistivity of thin single-crystal films, of 6 elemental metals, by a factor of 1.8 on average (all too low), with a guessed roughness or cover and the other face diffuse. In the one magnet it was over fourfold too low. It differed from 12 measured effects of covering or roughening a face by a factor of 2.0 on average, and on differences between one metal's covers did hardly better than predicting none. Nearly all of those measurements are from one laboratory. No compound has a firm check. Earlier calculations of scattering at faces missed too. For adsorbates in eight small cells, a cutoff of 570 eV, a thicker slab and a denser self-consistent mesh each moved drift_lost by at most 1.5%, four times the summed k-points by at most 3% (but one bare face's by 7%), and a deeper and finer relaxation by at most 6%. Cells 1.5 times as wide moved it by at most 3% for four rough faces and by +13% for an oxidised one, and raised four lone adsorbates' cross-sections by 0 to 23%. A smearing of 0.2 eV can itself change a face's reflections. Quantum wave packets, in tight-binding models fitted to DFT, were run on wide unrelaxed films 4 to 10 nm thick, with a lifetime of 15 fs. Their rise over the bulk's resistivity was the following multiple of this model's for the same finite film: 1.07 to 1.4 for rough Cu(111) and Cu(100), 1.4 to 1.6 for rough Rh(111), 1.6 to 2.4 for rough Mo(100), 0.8 to 0.9 for flat Cu(111), 1.2 to 1.3 for flat Rh(111), and 1.6 to 1.9 for flat Mo(100). On flat Cu(100) they gave a rise of 2 to 4%, where this model gives under 0.5%."], "members": [{"member": "Rh(111)", "note": "It has one in each 100 Å². A whole layer of the conductor is 2.19 Å thick.", "r²SCAN": 0.877, "PBEsol": 0.868, "LAK": 0.903}, {"member": "Rh(100)", "note": "It has one in each 116 Å². A whole layer of the conductor is 1.9 Å thick.", "r²SCAN": 0.83, "PBEsol": 0.811, "LAK": 0.85}], "agreement": {"margin": 0.02, "all methods": {"on_each_member's_sign": {"agree": 2, "disagree": 0}, "on_each_pair's_order": {"agree": 1, "disagree": 0}}, "PBEsol against r²SCAN": {"on_each_member's_sign": {"agree": 2, "disagree": 0}, "on_each_pair's_order": {"agree": 1, "disagree": 0}, "mean_difference": -0.014, "mean_absolute_difference_as_percent_of_the_mean_size": 1.6, "mean_absolute_difference_in_changes_between_members_as_percent_of_their_mean_size": 21.3}, "LAK against r²SCAN": {"on_each_member's_sign": {"agree": 2, "disagree": 0}, "on_each_pair's_order": {"agree": 1, "disagree": 0}, "mean_difference": 0.023, "mean_absolute_difference_as_percent_of_the_mean_size": 2.7, "mean_absolute_difference_in_changes_between_members_as_percent_of_their_mean_size": 12.8}}}, {"quantity": "one face's added resistivity times the film's thickness, in µΩ cm nm", "methods_and_checks": ["Plane-wave PAW DFT in the DFT code gave the probabilities with which the face reflects each Bloch state at the Fermi level of a half-infinite crystal into each other one. Boltzmann's equation then gave what that costs a current along the face, with the crystal's own band velocities and one mean free path for all states. Nothing is fitted. Structures were relaxed in r²SCAN (with rVV10 under a sheet), in cells about 1 nm wide, but for steps and ordered layers. A learned potential first relaxed any defects and roughness, and annealed or melted any cover that was laid at random, which may have ordered. All methods share those structures. Faces and their endings were chosen by their geometry, and not by their energies. drift_lost is 0 for a face that keeps every electron's velocity along it, and 1 for a diffuse one, and it passes 1 where electrons are turned back. One minus it is the specularity that gives a thick film the same resistivity under Fuchs' boundary condition on this crystal's own Fermi surface. That isn't the one that the free-electron formula would fit, nor the share that keeps its wavevector. The added resistivity times the thickness is for one such face on a film that is much thicker than the mean free path, and doesn't depend on that path. Both are means over the current's directions in the face, unless one is named. A point defect's cross-section is the rise in drift_lost over the flat bare face's, times the area for each defect. The atoms are frozen. Left out are roughness on scales beyond the cell, any conduction by surface states or by a covering layer itself, collisions while an electron lingers at the face, and a thin film's own quantised bands. This method missed its lab check. The main method differed from 14 measured rises in resistivity of thin single-crystal films, of 6 elemental metals, by a factor of 1.8 on average (all too low), with a guessed roughness or cover and the other face diffuse. In the one magnet it was over fourfold too low. It differed from 12 measured effects of covering or roughening a face by a factor of 2.0 on average, and on differences between one metal's covers did hardly better than predicting none. Nearly all of those measurements are from one laboratory. No compound has a firm check. Earlier calculations of scattering at faces missed too. For adsorbates in eight small cells, a cutoff of 570 eV, a thicker slab and a denser self-consistent mesh each moved drift_lost by at most 1.5%, four times the summed k-points by at most 3% (but one bare face's by 7%), and a deeper and finer relaxation by at most 6%. Cells 1.5 times as wide moved it by at most 3% for four rough faces and by +13% for an oxidised one, and raised four lone adsorbates' cross-sections by 0 to 23%. A smearing of 0.2 eV can itself change a face's reflections. Quantum wave packets, in tight-binding models fitted to DFT, were run on wide unrelaxed films 4 to 10 nm thick, with a lifetime of 15 fs. Their rise over the bulk's resistivity was the following multiple of this model's for the same finite film: 1.07 to 1.4 for rough Cu(111) and Cu(100), 1.4 to 1.6 for rough Rh(111), 1.6 to 2.4 for rough Mo(100), 0.8 to 0.9 for flat Cu(111), 1.2 to 1.3 for flat Rh(111), and 1.6 to 1.9 for flat Mo(100). On flat Cu(100) they gave a rise of 2 to 4%, where this model gives under 0.5%."], "members": [{"member": "Rh(111)", "note": "It has one in each 100 Å². A whole layer of the conductor is 2.19 Å thick.", "r²SCAN": 4.55, "PBEsol": 4.53, "LAK": 4.67}, {"member": "Rh(100)", "note": "It has one in each 116 Å². A whole layer of the conductor is 1.9 Å thick.", "r²SCAN": 5.52, "PBEsol": 5.44, "LAK": 5.61}], "agreement": {"margin": 0.3, "all methods": {"on_each_member's_sign": {"agree": 2, "disagree": 0}, "on_each_pair's_order": {"agree": 1, "disagree": 0}}, "PBEsol against r²SCAN": {"on_each_member's_sign": {"agree": 2, "disagree": 0}, "on_each_pair's_order": {"agree": 1, "disagree": 0}, "mean_difference": -0.05, "mean_absolute_difference_as_percent_of_the_mean_size": 1.0, "mean_absolute_difference_in_changes_between_members_as_percent_of_their_mean_size": 6.2}, "LAK against r²SCAN": {"on_each_member's_sign": {"agree": 2, "disagree": 0}, "on_each_pair's_order": {"agree": 1, "disagree": 0}, "mean_difference": 0.105, "mean_absolute_difference_as_percent_of_the_mean_size": 2.1, "mean_absolute_difference_in_changes_between_members_as_percent_of_their_mean_size": 3.1}}}]}